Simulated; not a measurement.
{"formula": "Ba2Si", "space_group": "Fm-3m", "property": "effective masses", "method": {"name": "r²SCAN without spin–orbit coupling or phonons, as the bare bands' conductivity masses, averaged over each edge's carriers at 300 K", "program": "The DFT code and BoltzTraP2 26.3.1"}, "notes": ["The distance to the next band is the least at one k-point, among the states within 0.1 eV of the edge.", "Spin–orbit coupling splits a degenerate valence top, and in our tests on nine cubic crystals made the holes' density-of-states mass 1.8 times lighter."], "caution": "Some of these results are doubtful; see the notes after them.", "values": {"electron_mass_mₑ": 0.85, "electron_density_of_states_mass_mₑ": 2.2, "effective_density_of_conduction_states_at_300_K_per_cm3": 8.4e+19, "conduction_bottom_at": "X", "distance_to_the_next_conduction_band_eV": 1.08, "hole_mass_mₑ": 0.83, "hole_density_of_states_mass_mₑ": 2.5, "effective_density_of_valence_states_at_300_K_per_cm3": 9.9e+19, "valence_top_at": "X", "distance_to_the_next_valence_band_eV": 0.0}, "structure": {"cell": {"a": 7.991}, "sites": [["Ba", "8c", 0.25, 0.25, 0.25], ["Si", "4a", 0, 0, 0]], "relaxed_in": "r²SCAN", "starting_structure": "a calculated one from the Open Quantum Materials Database"}, "ground_state": {"method": "r²SCAN", "program": "dft", "energy_above_hull_meV_per_atom": 32, "magnetic_order": "none"}, "notes_on_the_results": {"notes": ["Two bands meet at the valence top, to within 5 meV.", "The gap of these bands, 0.19 eV, is well under HSE06's with spin–orbit coupling, 0.33, so their edges may be other states than the real ones, or have other shapes.", "The remaining notes are on the crystal's structure and ground state.", "The crystal lies 32 meV per atom above another structure of this formula, one from the Materials Project in space group Pnma.", "In r²SCAN, a gap as narrow as this crystal's is often half the real one, or less."], "on_the_method": {"known_error": "These bands' gap is far from HSE06's, which our tests don't cover, and a light band's mass can then be off by a factor of two or more."}}, "run_times": {"this_property": ["r²SCAN single point with band energies, 6 runs (3 atoms, 6×6×6 k-mesh): from 7 s (bands at 192 k-points) to 18 s (bands at 320 k-points) on 4 vCPUs, summing to 67 s.", "BoltzTraP2, band interpolation and Boltzmann transport (3 atoms, 4 bands, 340 irreducible k-points): 16 s on 4 vCPUs (AMD EPYC).", "Together these used 5.5 vCPU-minutes."]}}